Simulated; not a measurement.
{"formula": "Ba8SnGe2", "space_group": "C2/m", "property": "orbital make-up of the electronic states", "method": {"name": "r²SCAN, with Löwdin's projections of the states", "program": "our DFT code", "known_error": "In our tests on 61 crystals, our DFT code and VASP agreed within 0.05 eV on a centre and 1 point on a share nine times in ten, but another choice of orbitals often changes a share by 10 to 60% of itself, and typically moves a centre by 0.1 eV, or by 0.3 for an early metal's d and 0.7 for a metal's p."}, "notes": ["Our DFT code projects the states on free atoms' orbitals, made orthogonal by Löwdin's method, and our own script averages over energy, so counts and shares are approximate.", "A shell's centre is the mean energy of the middle 80% of its filled states, over all its element's atoms, and its marks are the means around their 10% and 90% points. Its count includes its share of the bonds, so a formally empty shell has one too.", "Energies are from the Fermi level, and states are counted down to −17 eV. A shell may have gaps between its marks, so its centre is a mean and needn't be a level. Weight in a distant band can pull a mark far out, and the centre too.", "Densities of states are of both spins, and are converged to about 5%, except beside narrow peaks and in dips. Those at the Fermi level are averaged over about 0.1 eV, so beside a steep edge they take in its tail.", "The rest of the states lies in shells that aren't named, such as most elements' outer s, or in no orbital, as between the atoms. Most metals' empty p shells aren't projected on, so their neighbours' counts and shares take in part of that weight.", "The empty d shell of Ba is projected on for the shares, and not for the counts.", "The d shell of Ba is wide enough to take in part of the neighbours' states, so its weight at the Fermi level can be too high.", "These states are calculated without spin–orbit coupling, which would split Ba 5p and Sn 5p."], "caution": "The crystal's structure or ground state is in some doubt; see the notes after the results.", "structure": {"cell": {"a": 21.343, "b": 5.752, "c": 8.117, "beta": 102.49}, "sites": [["Ba", "4i", 0.0915, 0, 0.436], ["Ba", "4i", 0.1686, 0, 0.9572], ["Ba", "4i", 0.2918, 0, 0.669], ["Ba", "4i", 0.4588, 0, 0.207], ["Sn", "2a", 0, 0, 0], ["Ge", "4i", 0.3032, 0, 0.2734]], "relaxed_in": "r²SCAN", "starting_structure": "a calculated one from the Alexandria database"}, "values": {"filled_shells": {"Ba 5p": {"electrons_per_atom": 6.0, "centre_eV": -14.68, "lower_mark_eV": -15.1, "upper_mark_eV": -14.3}, "Sn 5s": {"electrons_per_atom": 1.8, "centre_eV": -6.8, "lower_mark_eV": -6.9, "upper_mark_eV": -6.1}, "Sn 5p": {"electrons_per_atom": 4.2, "centre_eV": -1.42, "lower_mark_eV": -2.6, "upper_mark_eV": -0.8}, "Ge 4s": {"electrons_per_atom": 1.8, "centre_eV": -7.7, "lower_mark_eV": -7.8, "upper_mark_eV": -7.5}, "Ge 4p": {"electrons_per_atom": 4.3, "centre_eV": -1.53, "lower_mark_eV": -2.3, "upper_mark_eV": -1.0}}, "states_at_the_fermi_level_per_eV_per_atom": 0.38, "mean_states_per_eV_per_atom_in_ranges_from_the_fermi_level": {"−1.5 to 0 eV": 0.75, "−0.3 to 0 eV": 0.31, "0 to 0.3 eV": 0.97, "0 to 1.5 eV": 1.29}, "shares_at_the_fermi_level_percent": {"Ba 5d": 76, "Sn 5p": 4, "Ge 4p": 4, "Ge 4s": 1, "the rest": 15}, "states_at_the_fermi_level_per_eV_per_atom_of_its_element": {"Ba 5d": 0.4, "Sn 5s": 0.014, "Sn 5p": 0.17, "Ge 4s": 0.017, "Ge 4p": 0.078}}, "ground_state": {"method": "r²SCAN", "program": "our DFT code", "energy_above_hull_meV_per_atom": 87, "magnetic_order": "antiferromagnetic"}, "notes_on_the_results": {"notes": ["Within 1.5 eV of the Fermi level the density of states, per eV and atom and averaged over about 0.1 eV, is highest (1.55) at −1.40 eV. It stays above half of that from −1.83 to −0.98 eV, which reaches beyond those 1.5 eV. Within 1.5 eV of the Fermi level it is lowest (0.34) at −0.55 eV.", "The remaining notes are on the crystal's structure and ground state.", "DFT often gives a metal weak moments that the real one lacks, so this one's may not be real."]}, "run_times": {"this_property": ["Our DFT code, r²SCAN single point with density of states, 4 runs (22 atoms, 90 k-points, 384-point k-mesh for the density of states, spin-polarised): 8.4 to 26 min each on 16 vCPUs, summing to 65 min.", "Of these, the runs added for the analysis of the shells (methods run: r²SCAN) used 8.0 vCPU-hours.", "Of these, the runs added for the analysis of the Fermi level (methods run: r²SCAN) used 9.3 vCPU-hours.", "A calculation may also rest on runs that weren't added for it."]}}